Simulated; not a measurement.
{"material": "Hf0.5Zr0.5O2 with Cd on 3.12% of the cation sites and compensating vacancies on 1.56% of the O sites, stress-free", "series": ["Hf0.5Zr0.5O2 with 1 X on cation sites and 1 anion vacancy, in a cell of 32 formula units, stress-free: the element X changes", "Fluorite oxides with 1 Cd on cation sites and 1 anion vacancy, in a cell of 32 formula units, stress-free: the host changes", "Hf0.5Zr0.5O2 with n Cd on cation sites and n anion vacancies, in a cell of 32 formula units, stress-free: the number n changes"], "method": "Plane-wave PAW DFT in our DFT code, with static nuclei, in a neutral periodic cell of 32 formula units, Zr16Hf15CdO63. Structures were searched with the learned potential PET-MAD, which also proposed the steps, and relaxed on r²SCAN+rVV10's forces at the k-point (¼, ¼, ¼). Values in r²SCAN, PBEsol and LDA are each relaxed again in that functional, on its own lattice, and HSE06's are single points on the r²SCAN+rVV10 structures. Energies, gaps and charges are taken on four k-points that include Γ, after a search for lower electronic states, which also tries spin in the main method, and in the others if the gap is narrow. A gap is between the last filled and the first empty level there, a defect's included. The smooth cutoff is centred at 570 eV, or 510 eV in HSE06. The cell's edges are free and its angles held, but for the monoclinic phase's own. The polar phase's long axis is a, its polar and spacer layers alternate along b, and its polar axis is c. Space groups are those of the pure oxides. Each phase was tested for a plateau by relaxing its atoms further, towards 0.001 eV/Å, and then its cell if they moved, and any fall of over 0.5 meV per formula unit was kept. The cations are in one fixed quasi-random arrangement. Coordinations are Hoppe's effective ones, with their weighted bond lengths. PET-MAD tried each compensating vacancy or guest anion on each site in turn, separately in each stress-free phase. The search for the tetragonal phase leans against forms in which Hf and Zr lose their eighth bond, and of two searches for a sevenfold phase, one that keeps it whole is preferred to one that half collapses. Two cells' levels are lined up by the mean electrostatic potential at their O atoms. There is no vibrational, surface or interface energy.", "known_errors": ["The checks against measurements give mean differences, for r²SCAN+rVV10 unless another method is named. Our marks were set beforehand. A value's is in brackets, and changes between compositions or stresses have to be within 50% of their size, with 80% going the right way.", "The polar phase's lattice constants, against measured ones of HfO2 with Ce, Y or Zr and of ZrO2: 0.6% off on 16 values (mark 1%). This met our marks.", "The HSE06 gap, against a film of Hf0.5Zr0.5O2: 6% too high on 1 value (mark 10%). This met our marks.", "The tetragonal phase's energy over the monoclinic's at 0 K, against the heats of that change in hot HfO2 and ZrO2: 28% too high on 2 values (mark 30%); the change is 98% off. This missed our marks.", "Whether the dopants with which one lab found a high remanent polarisation (Y, La, Sr, Ba, Nd, Sm and Er) favour polar over monoclinic HfO2, at 6.25%, more than those with a low one (Al, Ga, In, Mg, Co and Ni): 42 of 42 pairs go the right way. This met our marks. The order within either group wasn't tested.", "Which way HfO2's phases move with more Y, Sr, Ba, Mg or Ce, against experiment: 5 of 6 go the right way. This met our marks. The wrong one is Mg's.", "Other dopants weren't checked, nor the effects of vacancies or strain.", "VASP's r²SCAN+rVV10 differs by 6% on 23 energies (of 36 meV per formula unit on average).", "In undoped crystals, on 33 energies (of 47 meV per formula unit on average), the differences from the RPA are 6% for r²SCAN+rVV10, 33% for r²SCAN, 13% for PBEsol, 35% for LDA and 50% for HSE06.", "A doped cell's stress-free phases are searched twice, the second time harder. So a lower form may remain.", "Another quasi-random arrangement of the dopants changed 84 energies between phases by 24% on average, and 28 meV per formula unit at most."], "doubts": ["Some of these results are doubtful; see the notes after them."], "energy_over_the_polar_phase_meV_per_formula_unit": {"monoclinic (P2₁/c)": {"r²SCAN+rVV10": -36.0, "r²SCAN": -52.7, "PBEsol": -53.1, "LDA": -40.9, "HSE06": -64.1, "methods_agree_on_the_sign": "yes"}, "antipolar orthorhombic (Pbca)": {"r²SCAN+rVV10": -14.8, "r²SCAN": -11.6, "PBEsol": -12.0, "LDA": -13.5, "HSE06": -9.3, "methods_agree_on_the_sign": "yes"}, "tetragonal (P4₂/nmc)": {"r²SCAN+rVV10": 38.9, "r²SCAN": 42.1, "PBEsol": 37.1, "LDA": 24.9, "HSE06": 40.2, "methods_agree_on_the_sign": "yes"}, "non-polar orthorhombic (Pbcn)": {"r²SCAN+rVV10": 108.6, "r²SCAN": 68.3, "PBEsol": 102.1, "HSE06": 45.3, "methods_agree_on_the_sign": "yes among these, but there is no value in LDA"}}, "lowest_of_these": {"r²SCAN+rVV10": "monoclinic", "r²SCAN": "monoclinic", "PBEsol": "monoclinic", "LDA": "monoclinic", "HSE06": "monoclinic"}, "changes": {"from": "Hf0.5Zr0.5O2, stress-free", "the monoclinic (P2₁/c) phase's energy over the polar phase's, in meV per formula unit": {"r²SCAN+rVV10": 2.9, "r²SCAN": 3.0, "PBEsol": 3.3, "LDA": 3.3, "HSE06": 1.5, "methods_agree_on_the_sign": "too close to tell"}, "the antipolar orthorhombic (Pbca) phase's energy over the polar phase's, in meV per formula unit": {"r²SCAN+rVV10": 2.0, "r²SCAN": 1.4, "PBEsol": 2.0, "LDA": 2.4, "HSE06": 1.2, "methods_agree_on_the_sign": "too close to tell"}, "the tetragonal (P4₂/nmc) phase's energy over the polar phase's, in meV per formula unit": {"r²SCAN+rVV10": -15.0, "r²SCAN": -14.3, "PBEsol": -13.4, "LDA": -14.3, "HSE06": -14.0, "methods_agree_on_the_sign": "yes"}, "the non-polar orthorhombic (Pbcn) phase's energy over the polar phase's, in meV per formula unit": {"r²SCAN+rVV10": 20.3, "r²SCAN": 21.8, "PBEsol": 16.6, "HSE06": 25.8, "methods_agree_on_the_sign": "yes among these, but there is no value in LDA"}, "the polar phase's gap, in eV": {"r²SCAN+rVV10": -0.99, "r²SCAN": -0.91, "PBEsol": -0.85, "LDA": -0.9, "HSE06": -1.04, "methods_agree_on_the_sign": "yes"}, "the polar phase's last filled and first empty levels, in eV": {"HSE06": [0.11, -0.93]}}, "phases": {"polar orthorhombic (Pca2₁)": {"search": "PET-MAD relaxed 91 starts, of which 91 kept this phase, and r²SCAN+rVV10 refined 6.", "r²SCAN+rVV10": {"a_b_c_A": [5.25, 5.042, 5.082], "volume_per_cation_site_A3": 33.63, "by_element": {"Cd": {"coordination": 5.7, "bond_A": 2.275, "bader_charge_e": 1.33}, "Hf": {"coordination": 6.7, "bond_A": 2.129, "bader_charge_e": 2.73}, "Zr": {"coordination": 6.7, "bond_A": 2.143, "bader_charge_e": 2.69}, "O": {"coordination": 3.4, "bond_A": 2.137, "bader_charge_e": -1.35}}, "mean_anion_shifts_from_fluorite_A": {"tetragonal_along_a": 0.344, "polar_along_c": 0.278, "antipolar_along_c": 0.274}, "rms_shift_from_the_pure_phase_A": 0.08}, "r²SCAN": {"a_b_c_A": [5.267, 5.053, 5.097]}, "PBEsol": {"a_b_c_A": [5.243, 5.036, 5.076]}, "LDA": {"a_b_c_A": [5.197, 4.998, 5.034]}, "gap_eV": {"r²SCAN+rVV10": 3.59, "r²SCAN": 3.67, "PBEsol": 3.18, "LDA": 3.15, "HSE06": 4.68}, "lowest_sites_found": [{"what": "anion vacancy", "bonded_sites": ["Cd", "Hf", "Zr"], "nearest_dopant_A": 2.0}]}, "monoclinic (P2₁/c)": {"search": "PET-MAD relaxed 91 starts, of which 91 kept this phase, and r²SCAN+rVV10 refined 6.", "r²SCAN+rVV10": {"a_b_c_A": [5.29, 5.12, 5.207], "angles_deg": [90.0, 90.0, 99.3], "volume_per_cation_site_A3": 34.8, "by_element": {"Cd": {"coordination": 5.6, "bond_A": 2.253, "bader_charge_e": 1.33}, "Hf": {"coordination": 6.7, "bond_A": 2.124, "bader_charge_e": 2.72}, "Zr": {"coordination": 6.6, "bond_A": 2.138, "bader_charge_e": 2.68}, "O": {"coordination": 3.4, "bond_A": 2.134, "bader_charge_e": -1.35}}}, "r²SCAN": {"a_b_c_A": [5.323, 5.144, 5.204], "angles_deg": [90.0, 90.0, 99.5]}, "PBEsol": {"a_b_c_A": [5.298, 5.124, 5.193], "angles_deg": [90.0, 90.0, 99.7]}, "LDA": {"a_b_c_A": [5.241, 5.076, 5.162], "angles_deg": [90.0, 90.0, 99.6]}, "gap_eV": {"r²SCAN+rVV10": 3.98, "r²SCAN": 4.07, "PBEsol": 3.56, "LDA": 3.52, "HSE06": 5.08}, "last_filled_and_first_empty_levels'_shifts_from_the_polar_phase_eV": {"HSE06": [-0.08, 0.32]}, "lowest_sites_found": [{"what": "anion vacancy", "bonded_sites": ["Cd", "Hf", "Zr"], "nearest_dopant_A": 2.1}]}, "antipolar orthorhombic (Pbca)": {"search": "PET-MAD relaxed 91 starts, of which 91 kept this phase, and r²SCAN+rVV10 refined 6.", "r²SCAN+rVV10": {"a_b_c_A": [5.244, 5.013, 5.086], "volume_per_cation_site_A3": 33.43, "by_element": {"Cd": {"coordination": 5.8, "bond_A": 2.281, "bader_charge_e": 1.33}, "Hf": {"coordination": 6.7, "bond_A": 2.128, "bader_charge_e": 2.73}, "Zr": {"coordination": 6.8, "bond_A": 2.148, "bader_charge_e": 2.69}, "O": {"coordination": 3.4, "bond_A": 2.139, "bader_charge_e": -1.35}}}, "r²SCAN": {"a_b_c_A": [5.254, 5.028, 5.101]}, "PBEsol": {"a_b_c_A": [5.237, 5.008, 5.079]}, "LDA": {"a_b_c_A": [5.197, 4.968, 5.036]}, "gap_eV": {"r²SCAN+rVV10": 3.81, "r²SCAN": 3.91, "PBEsol": 3.37, "LDA": 3.33, "HSE06": 4.92}, "last_filled_and_first_empty_levels'_shifts_from_the_polar_phase_eV": {"HSE06": [-0.12, 0.11]}, "lowest_sites_found": [{"what": "anion vacancy", "bonded_sites": ["Cd", "Hf", "Hf"], "nearest_dopant_A": 2.0}]}, "tetragonal (P4₂/nmc)": {"search": "PET-MAD relaxed 91 starts, of which 91 kept this phase, and r²SCAN+rVV10 refined 17.", "r²SCAN+rVV10": {"a_b_c_A": [5.181, 5.073, 5.073], "volume_per_cation_site_A3": 33.33, "by_element": {"Cd": {"coordination": 6.3, "bond_A": 2.297, "bader_charge_e": 1.35}, "Hf": {"coordination": 6.6, "bond_A": 2.135, "bader_charge_e": 2.73}, "Zr": {"coordination": 6.7, "bond_A": 2.155, "bader_charge_e": 2.7}, "O": {"coordination": 3.3, "bond_A": 2.148, "bader_charge_e": -1.36}}, "rms_shift_from_the_pure_phase_A": 0.12, "share_of_Hf_and_Zr_with_eight_bonds_of_those_that_vacancies_allow": 1.0}, "r²SCAN": {"a_b_c_A": [5.207, 5.085, 5.086]}, "PBEsol": {"a_b_c_A": [5.168, 5.066, 5.066]}, "LDA": {"a_b_c_A": [5.103, 5.025, 5.025]}, "gap_eV": {"r²SCAN+rVV10": 4.09, "r²SCAN": 4.12, "PBEsol": 3.61, "LDA": 3.63, "HSE06": 5.2}, "last_filled_and_first_empty_levels'_shifts_from_the_polar_phase_eV": {"HSE06": [-0.04, 0.48]}, "lowest_sites_found": [{"what": "anion vacancy", "bonded_sites": ["Cd", "Hf", "Hf", "Zr"], "nearest_dopant_A": 2.1}]}, "non-polar orthorhombic (Pbcn)": {"search": "PET-MAD relaxed 91 starts, of which 90 kept this phase, and r²SCAN+rVV10 refined 10.", "r²SCAN+rVV10": {"a_b_c_A": [5.65, 4.987, 5.193], "volume_per_cation_site_A3": 36.58, "by_element": {"Cd": {"coordination": 4.8, "bond_A": 2.205, "bader_charge_e": 1.33}, "Hf": {"coordination": 5.7, "bond_A": 2.077, "bader_charge_e": 2.73}, "Zr": {"coordination": 5.7, "bond_A": 2.094, "bader_charge_e": 2.7}, "O": {"coordination": 2.9, "bond_A": 2.088, "bader_charge_e": -1.36}}}, "r²SCAN": {"a_b_c_A": [5.732, 4.962, 5.233]}, "PBEsol": {"a_b_c_A": [5.686, 4.964, 5.201]}, "gap_eV": {"r²SCAN+rVV10": 3.98, "r²SCAN": 4.04, "PBEsol": 3.65, "HSE06": 5.11}, "last_filled_and_first_empty_levels'_shifts_from_the_polar_phase_eV": {"HSE06": [-0.21, 0.21]}, "lowest_sites_found": [{"what": "anion vacancy", "bonded_sites": ["Cd", "Hf", "Zr"], "nearest_dopant_A": 2.1}]}}, "r²SCAN+rVV10_structure_of_the_polar_phase": {"cell_A": [[10.501, 0.0, 0.0], [0.0, 10.083, 0.0], [0.0, 0.0, 10.165]], "fractional_positions": {"Cd": "0.0135 0.0058 0.0048", "Hf": "0.0176 0.0098 0.4969; 0.9854 0.2400 0.7497; 0.0179 0.5053 0.4977; 0.9844 0.7410 0.2540; 0.2669 0.2412 0.4995; 0.2688 0.7434 0.5002; 0.4832 0.2422 0.2503; 0.4846 0.2407 0.7491; 0.5116 0.5056 0.0019; 0.5170 0.5084 0.5022; 0.4821 0.7415 0.2516; 0.7370 0.0117 0.7474; 0.7671 0.2414 0.9988; 0.7681 0.2412 0.4997; 0.7485 0.7376 0.0121", "Zr": "0.9864 0.2402 0.2471; 0.0143 0.5125 0.0018; 0.9913 0.7361 0.7340; 0.2333 0.0101 0.2503; 0.2314 0.0115 0.7497; 0.2640 0.2405 0.9982; 0.2348 0.5098 0.2491; 0.2353 0.5060 0.7514; 0.2651 0.7439 0.9991; 0.5170 0.0108 0.9990; 0.5172 0.0107 0.4988; 0.4845 0.7427 0.7498; 0.7369 0.0127 0.2459; 0.7346 0.5046 0.2538; 0.7355 0.5077 0.7545; 0.7646 0.7433 0.5017", "O": "0.1383 0.1522 0.1312; 0.1179 0.1470 0.3774; 0.1324 0.1449 0.6220; 0.1261 0.1593 0.8681; 0.0648 0.4151 0.1812; 0.1839 0.4098 0.4306; 0.0669 0.4102 0.6786; 0.1851 0.4169 0.9359; 0.1311 0.6503 0.1252; 0.1175 0.6453 0.3764; 0.1360 0.6434 0.6220; 0.1114 0.6459 0.8727; 0.0691 0.9093 0.2032; 0.1877 0.9136 0.4389; 0.0640 0.9119 0.6787; 0.1755 0.9015 0.9205; 0.3863 0.1067 0.1242; 0.3681 0.1085 0.3750; 0.3844 0.1076 0.6242; 0.3695 0.1038 0.8742; 0.3188 0.3424 0.1816; 0.4341 0.3415 0.4315; 0.3175 0.3395 0.6798; 0.4340 0.3405 0.9267; 0.3833 0.6062 0.1260; 0.3673 0.6072 0.3760; 0.3851 0.6060 0.6249; 0.3647 0.6071 0.8761; 0.3201 0.8421 0.1785; 0.4348 0.8416 0.4284; 0.3173 0.8403 0.6794; 0.4356 0.8420 0.9298; 0.6322 0.1473 0.1238; 0.6187 0.1465 0.3735; 0.6344 0.1469 0.6243; 0.6175 0.1453 0.8740; 0.5657 0.4092 0.1805; 0.6829 0.4095 0.4328; 0.5678 0.4113 0.6832; 0.6846 0.4148 0.9345; 0.6279 0.6416 0.1312; 0.6148 0.6453 0.3789; 0.6362 0.6435 0.6298; 0.6109 0.6432 0.8811; 0.5733 0.9046 0.1750; 0.6856 0.9109 0.4280; 0.5695 0.9109 0.6795; 0.6976 0.9101 0.9281; 0.8771 0.1129 0.1257; 0.8690 0.1053 0.3750; 0.8845 0.1063 0.6223; 0.8631 0.1135 0.8690; 0.8174 0.3428 0.1770; 0.9319 0.3414 0.4284; 0.8161 0.3414 0.6779; 0.9290 0.3516 0.9219; 0.8784 0.6074 0.1258; 0.8665 0.6065 0.3770; 0.8859 0.6016 0.6253; 0.8667 0.6435 0.8790; 0.8247 0.8447 0.1691; 0.9345 0.8380 0.4346; 0.8213 0.8420 0.6835"}}, "notes_on_the_results": {"doubts": ["In LDA, the Pbcn phase relaxed to a structure nearer to the polar phase. It ended 0.08 Å rms from the pure polar phase, with 0 atoms over 0.7 Å from its sites, and 5% of the way to the antipolar phase."]}, "run_times": ["one phase's search with PET-MAD, and its r²SCAN+rVV10 relaxations in our DFT code, 10 runs (95 atoms): 277 to 2,166 s each on 8 vCPUs (AMD EPYC).", "tighter r²SCAN+rVV10 relaxations of the phases in our DFT code, 5 runs (95 atoms): 62 to 208 s each on 8 vCPUs (AMD EPYC, Intel Xeon).", "r²SCAN+rVV10 single points in our DFT code, with a search for lower electronic states and Bader charges (95 atoms): 820 s on 16 vCPUs (AMD EPYC).", "the phases, bands and saddle relaxed again in r²SCAN, in our DFT code, with steps from PET-MAD (95 atoms): 3,568 s on 8 vCPUs (AMD EPYC).", "tighter r²SCAN relaxations of the phases in our DFT code (95 atoms): 741 s on 8 vCPUs (Intel Xeon).", "r²SCAN single points in our DFT code, with a search for lower electronic states (95 atoms): 326 s on 16 vCPUs (AMD EPYC).", "the phases, bands and saddle relaxed again in PBEsol, in our DFT code, with steps from PET-MAD (95 atoms): 2,054 s on 8 vCPUs (AMD EPYC).", "tighter PBEsol relaxations of the phases in our DFT code (95 atoms): 220 s on 8 vCPUs (AMD EPYC).", "PBEsol single points in our DFT code, with a search for lower electronic states (95 atoms): 122 s on 16 vCPUs (AMD EPYC).", "the phases, bands and saddle relaxed again in LDA, in our DFT code, with steps from PET-MAD (95 atoms): 3,121 s on 8 vCPUs (AMD EPYC).", "tighter LDA relaxations of the phases in our DFT code (95 atoms): 871 s on 8 vCPUs (Intel Xeon).", "LDA single points in our DFT code, with a search for lower electronic states (95 atoms): 100 s on 16 vCPUs (AMD EPYC).", "HSE06 single points in our DFT code, with a search for lower electronic states (95 atoms): 72 s on one H200.", "r²SCAN+rVV10 single points in our DFT code, with a search for lower electronic states (95 atoms): 100 s on 16 vCPUs (AMD EPYC).", "HSE06 single points in our DFT code, with a search for lower electronic states (95 atoms): 90 s on one H100."]}